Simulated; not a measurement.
{"material": "amorphous Ta₀.₉Si₀.₁O₁.₇₈N₀.₄₅ on GaN", "family": "amorphous insulators on GaN and silicon carbide", "design": {"channel": "GaN", "host": "Ta", "guest": "Si", "share": 0.1, "nitrogen": 0.2}, "what": "one periodic stack of amorphous Ta₀.₉Si₀.₁O₁.₇₈N₀.₄₅ and GaN(0001), with two interfaces", "formula": "Ga120Ta30H18N136O66Si3", "method": "Quenched from the melt with the learned potential PET-MAD, and partly relaxed in r²SCAN with the channel's inner planes held. The barriers use this stack's line-up, HSE06 edges for the channel, and dielectric-dependent PBE0 edges for the vibrating glass. The channel is two mirrored halves, whose backs are capped with hydrogen and face each other across a gap.", "check_against_measurements": {"summary": "Barriers for holes were compared with 18 photoemission values from three groups, mostly of simple oxides on GaN. A change of insulator within one group's values was 0.63 eV off, against 1.03 eV for predicting no change, but among the metal oxides alone it was hardly better than predicting no change. Barriers for electrons failed the same check (1.6 eV off, no better than no change), and oxynitrides, the interface's own dipole and the other properties are unchecked.", "properties": {"barrier for holes": {"bar": "missed, with an error in a change of 0.63 eV, where 0.5 was allowed and predicting no change gives 1.03", "least_change_taken_as_resolved": "0.65 eV"}}, "failed": {"barrier for electrons": "an error in a change of 1.63 eV, against a bar of 0.50 and 1.60 for predicting no change"}}, "known_limit": "Against 12 measured cases on GaN and SiC, ten of this method's conduction edges were within about 0.8 eV, as often high as low. MgO's was about 3 eV too low, and that of an oxide of Al and Ti 1.5 eV too high. So a change in the barrier for electrons between insulators was no better than predicting none.", "caveats": ["By our own rule, a cell is partly crystallised if its cations' strongest Bragg peak is over half a perfect crystal's. Glassy ones have 0.15 to 0.4 of it, and some lie between.", "The hybrid's gaps of these glasses can miss those of real films by about 2 eV either way. Silica's is 9.9 eV against a measured 8.9 (Afanas'ev and Stesmans, 2000), and MgO's barriers on GaN are 2.3 eV for holes and 0.1 for electrons, against a measured 1.2 and 2.8 (Supardan and colleagues, 2019)."], "against_photoemission": "This very pair wasn't compared. In the check's Ta₂O₅ on GaN, the insulator's conduction edge over the channel's valence edge is 0.78 eV above one group's measured value, and the barrier for holes is 0.44 eV above one group's measured value. Nitrogen moves the valence edge, and this design may miss by another amount.", "quench_ps": 13.8, "partly_crystallised": false, "strongest_bragg_peak_of_the_cations": 0.499, "barriers_ev": {"electrons": 0.901, "holes": 0.188}, "r2scan_gap_at_one_k_point_ev": 2.315, "largest_force_left_ev_angstrom": 0.13, "structure_from_learned_potential": {"lattice_angstrom": [[9.567, 5.524, 0.0], [-9.567, 5.524, 0.0], [0.0, 0.0, 46.303]], "sites_fractional": [["Ga", 0.9955, 0.5077, 0.6079], ["Ga", 0.1658, 0.8352, 0.6063], ["Ga", 0.9954, 0.9984, 0.6034], ["Ga", 0.1606, 0.3337, 0.6038], ["Ga", 0.3335, 0.661, 0.6073], ["Ga", 0.3288, 0.1704, 0.6055], ["Ga", 0.4994, 0.4994, 0.6043], ["Ga", 0.666, 0.8348, 0.6053], ["Ga", 0.4992, 0.9972, 0.6061], ["Ga", 0.6584, 0.3283, 0.607], ["Ga", 0.8263, 0.6632, 0.5995], ["Ga", 0.8307, 0.1677, 0.6058], ["N", 0.1678, 0.6679, 0.5936], ["N", 0.3325, 0.002, 0.5933], ["N", 0.1619, 0.1659, 0.5904], ["N", 0.3311, 0.4959, 0.5913], ["N", 0.4962, 0.8297, 0.5921], ["N", 0.4971, 0.3318, 0.5912], ["N", 0.6647, 0.6696, 0.5899], ["N", 0.8311, 0.0019, 0.5911], ["N", 0.6631, 0.1651, 0.5922], ["N", 0.8249, 0.4951, 0.5921], ["N", 0.9962, 0.8298, 0.5915], ["N", 0.9937, 0.3399, 0.5929], ["Ga", 0.1673, 0.6665, 0.5507], ["Ga", 0.3338, 0.0007, 0.5504], ["Ga", 0.1669, 0.1671, 0.5491], ["Ga", 0.3333, 0.4997, 0.5495], ["Ga", 0.4991, 0.8325, 0.5501], ["Ga", 0.5, 0.333, 0.5497], ["Ga", 0.6654, 0.6673, 0.5483], ["Ga", 0.8327, 0.0003, 0.5494], ["Ga", 0.6661, 0.1663, 0.5501], ["Ga", 0.8322, 0.4974, 0.5495], ["Ga", 0.0008, 0.8339, 0.5489], ["Ga", 0.9986, 0.3342, 0.5502], ["N", 0.0, 0.5, 0.536], ["N", 0.1667, 0.8333, 0.536], ["N", 0.0, 0.0, 0.536], ["N", 0.1667, 0.3333, 0.536], ["N", 0.3333, 0.6667, 0.536], ["N", 0.3333, 0.1667, 0.536], ["N", 0.5, 0.5, 0.536], ["N", 0.6667, 0.8333, 0.536], ["N", 0.5, 0.0, 0.536], ["N", 0.6667, 0.3333, 0.536], ["N", 0.8333, 0.6667, 0.536], ["N", 0.8333, 0.1667, 0.536], ["Ga", 0.0, 0.5, 0.4938], ["Ga", 0.1667, 0.8333, 0.4938], ["Ga", 0.0, 0.0, 0.4938], ["Ga", 0.1667, 0.3333, 0.4938], ["Ga", 0.3333, 0.6667, 0.4938], ["Ga", 0.3333, 0.1667, 0.4938], ["Ga", 0.5, 0.5, 0.4938], ["Ga", 0.6667, 0.8333, 0.4938], ["Ga", 0.5, 0.0, 0.4938], ["Ga", 0.6667, 0.3333, 0.4938], ["Ga", 0.8333, 0.6667, 0.4938], ["Ga", 0.8333, 0.1667, 0.4938], ["N", 0.1667, 0.6667, 0.48], ["N", 0.3333, 1.0, 0.48], ["N", 0.1667, 0.1667, 0.48], ["N", 0.3333, 0.5, 0.48], ["N", 0.5, 0.8333, 0.48], ["N", 0.5, 0.3333, 0.48], ["N", 0.6667, 0.6667, 0.48], ["N", 0.8333, 1.0, 0.48], ["N", 0.6667, 0.1667, 0.48], ["N", 0.8333, 0.5, 0.48], ["N", 0.0, 0.8333, 0.48], ["N", 1.0, 0.3333, 0.48], ["Ga", 0.1667, 0.6667, 0.4377], ["Ga", 0.3333, 1.0, 0.4377], ["Ga", 0.1667, 0.1667, 0.4377], ["Ga", 0.3333, 0.5, 0.4377], ["Ga", 0.5, 0.8333, 0.4377], ["Ga", 0.5, 0.3333, 0.4377], ["Ga", 0.6667, 0.6667, 0.4377], ["Ga", 0.8333, 1.0, 0.4377], ["Ga", 0.6667, 0.1667, 0.4377], ["Ga", 0.8333, 0.5, 0.4377], ["Ga", 0.0, 0.8333, 0.4377], ["Ga", 1.0, 0.3333, 0.4377], ["N", 0.0, 0.5, 0.4239], ["N", 0.1667, 0.8333, 0.4239], ["N", 0.0, 0.0, 0.4239], ["N", 0.1667, 0.3333, 0.4239], ["N", 0.3333, 0.6667, 0.4239], ["N", 0.3333, 0.1667, 0.4239], ["N", 0.5, 0.5, 0.4239], ["N", 0.6667, 0.8333, 0.4239], ["N", 0.5, 0.0, 0.4239], ["N", 0.6667, 0.3333, 0.4239], ["N", 0.8333, 0.6667, 0.4239], ["N", 0.8333, 0.1667, 0.4239], ["Ga", 0.0, 0.5, 0.3816], ["Ga", 0.1667, 0.8333, 0.3816], ["Ga", 0.0, 0.0, 0.3816], ["Ga", 0.1667, 0.3333, 0.3816], ["Ga", 0.3333, 0.6667, 0.3816], ["Ga", 0.3333, 0.1667, 0.3816], ["Ga", 0.5, 0.5, 0.3816], ["Ga", 0.6667, 0.8333, 0.3816], ["Ga", 0.5, 0.0, 0.3816], ["Ga", 0.6667, 0.3333, 0.3816], ["Ga", 0.8333, 0.6667, 0.3816], ["Ga", 0.8333, 0.1667, 0.3816], ["N", 0.1667, 0.6667, 0.3678], ["N", 0.3333, 1.0, 0.3678], ["N", 0.1667, 0.1667, 0.3678], ["N", 0.3333, 0.5, 0.3678], ["N", 0.5, 0.8333, 0.3678], ["N", 0.5, 0.3333, 0.3678], ["N", 0.6667, 0.6667, 0.3678], ["N", 0.8333, 1.0, 0.3678], ["N", 0.6667, 0.1667, 0.3678], ["N", 0.8333, 0.5, 0.3678], ["N", 0.0, 0.8333, 0.3678], ["N", 1.0, 0.3333, 0.3678], ["H", 0.3333, 1.0, 0.3457], ["H", 0.1667, 0.1667, 0.3457], ["H", 0.3333, 0.5, 0.3457], ["H", 0.5, 0.8333, 0.3457], ["H", 0.6667, 0.6667, 0.3457], ["H", 0.6667, 0.1667, 0.3457], ["H", 0.8333, 0.5, 0.3457], ["H", 0.0, 0.8333, 0.3457], ["H", 1.0, 0.3333, 0.3457], ["Ga", 0.9966, 0.503, 0.0022], ["Ga", 0.1728, 0.8389, 0.9953], ["Ga", 0.9992, 0.0062, 0.9989], ["Ga", 0.169, 0.3381, 0.0007], ["Ga", 0.3319, 0.6655, 0.0012], ["Ga", 0.3412, 0.1761, 0.9997], ["Ga", 0.5046, 0.5075, 0.0024], ["Ga", 0.6644, 0.8371, 0.0017], ["Ga", 0.5032, 0.0041, 0.0006], ["Ga", 0.6678, 0.3412, 0.0001], ["Ga", 0.8356, 0.6761, 0.0005], ["Ga", 0.8324, 0.176, 0.9978], ["N", 0.1657, 0.6717, 0.0134], ["N", 0.3347, 0.0036, 0.012], ["N", 0.17, 0.1697, 0.0131], ["N", 0.3345, 0.5016, 0.0147], ["N", 0.4961, 0.8338, 0.0143], ["N", 0.5049, 0.3398, 0.0155], ["N", 0.6701, 0.6741, 0.0154], ["N", 0.8314, 0.0082, 0.0138], ["N", 0.6682, 0.1755, 0.0134], ["N", 0.8315, 0.5066, 0.0139], ["N", 0.0085, 0.842, 0.0122], ["N", 0.0002, 0.3376, 0.014], ["Ga", 0.1667, 0.6684, 0.0557], ["Ga", 0.3326, 0.9997, 0.0551], ["Ga", 0.1672, 0.1667, 0.0555], ["Ga", 0.3333, 0.4998, 0.0566], ["Ga", 0.4995, 0.8332, 0.0564], ["Ga", 0.5008, 0.3337, 0.0567], ["Ga", 0.6674, 0.6676, 0.0568], ["Ga", 0.8335, 0.0016, 0.0557], ["Ga", 0.6676, 0.1682, 0.0558], ["Ga", 0.8324, 0.5007, 0.0563], ["Ga", 0.0025, 0.8352, 0.055], ["Ga", 0.9996, 0.3331, 0.056], ["N", 0.0, 0.5, 0.0699], ["N", 0.1667, 0.8333, 0.0699], ["N", 0.0, 0.0, 0.0699], ["N", 0.1667, 0.3333, 0.0699], ["N", 0.3333, 0.6667, 0.0699], ["N", 0.3333, 0.1667, 0.0699], ["N", 0.5, 0.5, 0.0699], ["N", 0.6667, 0.8333, 0.0699], ["N", 0.5, 0.0, 0.0699], ["N", 0.6667, 0.3333, 0.0699], ["N", 0.8333, 0.6667, 0.0699], ["N", 0.8333, 0.1667, 0.0699], ["Ga", 0.0, 0.5, 0.1122], ["Ga", 0.1667, 0.8333, 0.1122], ["Ga", 0.0, 0.0, 0.1122], ["Ga", 0.1667, 0.3333, 0.1122], ["Ga", 0.3333, 0.6667, 0.1122], ["Ga", 0.3333, 0.1667, 0.1122], ["Ga", 0.5, 0.5, 0.1122], ["Ga", 0.6667, 0.8333, 0.1122], ["Ga", 0.5, 0.0, 0.1122], ["Ga", 0.6667, 0.3333, 0.1122], ["Ga", 0.8333, 0.6667, 0.1122], ["Ga", 0.8333, 0.1667, 0.1122], ["N", 0.1667, 0.6667, 0.126], ["N", 0.3333, 1.0, 0.126], ["N", 0.1667, 0.1667, 0.126], ["N", 0.3333, 0.5, 0.126], ["N", 0.5, 0.8333, 0.126], ["N", 0.5, 0.3333, 0.126], ["N", 0.6667, 0.6667, 0.126], ["N", 0.8333, 1.0, 0.126], ["N", 0.6667, 0.1667, 0.126], ["N", 0.8333, 0.5, 0.126], ["N", 0.0, 0.8333, 0.126], ["N", 1.0, 0.3333, 0.126], ["Ga", 0.1667, 0.6667, 0.1683], ["Ga", 0.3333, 1.0, 0.1683], ["Ga", 0.1667, 0.1667, 0.1683], ["Ga", 0.3333, 0.5, 0.1683], ["Ga", 0.5, 0.8333, 0.1683], ["Ga", 0.5, 0.3333, 0.1683], ["Ga", 0.6667, 0.6667, 0.1683], ["Ga", 0.8333, 1.0, 0.1683], ["Ga", 0.6667, 0.1667, 0.1683], ["Ga", 0.8333, 0.5, 0.1683], ["Ga", 0.0, 0.8333, 0.1683], ["Ga", 1.0, 0.3333, 0.1683], ["N", 0.0, 0.5, 0.1821], ["N", 0.1667, 0.8333, 0.1821], ["N", 0.0, 0.0, 0.1821], ["N", 0.1667, 0.3333, 0.1821], ["N", 0.3333, 0.6667, 0.1821], ["N", 0.3333, 0.1667, 0.1821], ["N", 0.5, 0.5, 0.1821], ["N", 0.6667, 0.8333, 0.1821], ["N", 0.5, 0.0, 0.1821], ["N", 0.6667, 0.3333, 0.1821], ["N", 0.8333, 0.6667, 0.1821], ["N", 0.8333, 0.1667, 0.1821], ["Ga", 0.0, 0.5, 0.2244], ["Ga", 0.1667, 0.8333, 0.2244], ["Ga", 0.0, 0.0, 0.2244], ["Ga", 0.1667, 0.3333, 0.2244], ["Ga", 0.3333, 0.6667, 0.2244], ["Ga", 0.3333, 0.1667, 0.2244], ["Ga", 0.5, 0.5, 0.2244], ["Ga", 0.6667, 0.8333, 0.2244], ["Ga", 0.5, 0.0, 0.2244], ["Ga", 0.6667, 0.3333, 0.2244], ["Ga", 0.8333, 0.6667, 0.2244], ["Ga", 0.8333, 0.1667, 0.2244], ["N", 0.1667, 0.6667, 0.2382], ["N", 0.3333, 1.0, 0.2382], ["N", 0.1667, 0.1667, 0.2382], ["N", 0.3333, 0.5, 0.2382], ["N", 0.5, 0.8333, 0.2382], ["N", 0.5, 0.3333, 0.2382], ["N", 0.6667, 0.6667, 0.2382], ["N", 0.8333, 1.0, 0.2382], ["N", 0.6667, 0.1667, 0.2382], ["N", 0.8333, 0.5, 0.2382], ["N", 0.0, 0.8333, 0.2382], ["N", 1.0, 0.3333, 0.2382], ["H", 0.3333, 1.0, 0.2602], ["H", 0.1667, 0.1667, 0.2602], ["H", 0.3333, 0.5, 0.2602], ["H", 0.5, 0.8333, 0.2602], ["H", 0.6667, 0.6667, 0.2602], ["H", 0.6667, 0.1667, 0.2602], ["H", 0.8333, 0.5, 0.2602], ["H", 0.0, 0.8333, 0.2602], ["H", 1.0, 0.3333, 0.2602], ["N", 0.2022, 0.8177, 0.9533], ["O", 0.3789, 0.659, 0.7272], ["O", 0.333, 0.7801, 0.6814], ["N", 0.2088, 0.9083, 0.8771], ["O", 0.752, 0.4804, 0.8998], ["Ta", 0.4007, 0.6298, 0.8328], ["O", 0.9939, 0.3438, 0.7935], ["N", 0.5082, 0.3223, 0.7922], ["O", 0.1443, 0.17, 0.7022], ["O", 0.5471, 0.0083, 0.9625], ["Ta", 0.3652, 0.6221, 0.6855], ["O", 0.8085, 0.1381, 0.6452], ["Ta", 0.9657, 0.9864, 0.7264], ["O", 0.9921, 0.1655, 0.7414], ["O", 0.1395, 0.314, 0.9614], ["O", 0.9727, 0.5657, 0.6444], ["N", 0.7235, 0.6911, 0.9061], ["O", 0.0293, 0.429, 0.915], ["Ta", 0.5856, 0.5032, 0.8842], ["N", 0.1178, 0.4764, 0.7455], ["N", 0.8392, 0.4682, 0.8041], ["O", 0.9932, 0.9526, 0.8603], ["O", 0.0131, 0.0065, 0.6429], ["O", 0.3474, 0.7747, 0.8348], ["N", 0.352, 0.5814, 0.7913], ["Ta", 0.1096, 0.807, 0.7333], ["O", 0.0212, 0.8679, 0.7009], ["Ta", 0.142, 0.1683, 0.6614], ["O", 0.5205, 0.4994, 0.9636], ["O", 0.9737, 0.5147, 0.9618], ["Ta", 0.1576, 0.6326, 0.9416], ["O", 0.4012, 0.0552, 0.6872], ["Ta", 0.6935, 0.8003, 0.7817], ["O", 0.5162, 0.9771, 0.6455], ["N", 0.2976, 0.8419, 0.745], ["O", 0.0971, 0.9613, 0.7498], ["O", 0.5851, 0.6064, 0.7653], ["O", 0.8404, 0.7143, 0.9616], ["Ta", 0.6597, 0.2869, 0.7835], ["O", 0.9455, 0.1358, 0.835], ["O", 0.2463, 0.7087, 0.9051], ["O", 0.1363, 0.6422, 0.789], ["O", 0.6309, 0.3009, 0.6461], ["N", 0.96, 0.016, 0.9591], ["Si", 0.652, 0.6666, 0.6599], ["O", 0.0576, 0.6605, 0.8515], ["O", 0.384, 0.4253, 0.8223], ["O", 0.8088, 0.6842, 0.6631], ["O", 0.4854, 0.3825, 0.9147], ["O", 0.0742, 0.6767, 0.7004], ["Ta", 0.1366, 0.0588, 0.8906], ["O", 0.5894, 0.7507, 0.8179], ["O", 0.8723, 0.0068, 0.6915], ["Ta", 0.8021, 0.8329, 0.9399], ["Ta", 0.9015, 0.6556, 0.8202], ["Ta", 0.3858, 0.242, 0.8308], ["O", 0.5418, 0.3605, 0.8555], ["O", 0.6558, 0.8181, 0.9621], ["Ta", 0.9893, 0.182, 0.9408], ["O", 0.1205, 0.3029, 0.6427], ["O", 0.7313, 0.2403, 0.9081], ["O", 0.5033, 0.3594, 0.6991], ["Si", 0.4467, 0.9424, 0.6777], ["O", 0.6743, 0.3753, 0.9556], ["N", 0.5717, 0.8675, 0.7656], ["N", 0.9269, 0.3768, 0.858], ["N", 0.3189, 0.2039, 0.6459], ["O", 0.7741, 0.9949, 0.9183], ["O", 0.8732, 0.9554, 0.7942], ["O", 0.3647, 0.0573, 0.8288], ["O", 0.5491, 0.6488, 0.6872], ["Ta", 0.0213, 0.0119, 0.8206], ["O", 0.1425, 0.8459, 0.6455], ["Ta", 0.153, 0.3341, 0.7301], ["O", 0.7984, 0.6402, 0.8546], ["O", 0.6965, 0.1811, 0.8112], ["Ta", 0.506, 0.9524, 0.7413], ["Ta", 0.838, 0.4121, 0.9276], ["O", 0.9825, 0.8793, 0.9122], ["Ta", 0.8858, 0.2593, 0.8259], ["N", 0.0712, 0.8516, 0.8163], ["Si", 0.5137, 0.3655, 0.949], ["Ta", 0.4351, 0.4532, 0.7812], ["Ta", 0.2961, 0.9164, 0.9148], ["Ta", 0.4778, 0.2434, 0.6712], ["O", 0.2247, 0.4348, 0.694], ["O", 0.5643, 0.526, 0.6411], ["O", 0.9854, 0.6182, 0.9113], ["Ta", 0.9678, 0.4873, 0.7722], ["O", 0.4931, 0.5852, 0.8664], ["O", 0.4861, 0.9964, 0.9081], ["N", 0.5852, 0.9722, 0.7001], ["O", 0.7922, 0.6957, 0.798], ["O", 0.2887, 0.6158, 0.9626], ["O", 0.8028, 0.8549, 0.7428], ["Ta", 0.2312, 0.8624, 0.8387], ["Ta", 0.2792, 0.6508, 0.762], ["O", 0.3022, 0.3519, 0.7519], ["O", 0.3417, 0.6127, 0.6448], ["Ta", 0.6657, 0.0712, 0.9308], ["O", 0.1954, 0.1565, 0.8097], ["N", 0.8326, 0.2126, 0.9557], ["Ta", 0.8905, 0.7056, 0.8919], ["N", 0.6776, 0.8237, 0.6458], ["O", 0.2259, 0.5217, 0.8565], ["O", 0.4042, 0.2165, 0.9622], ["O", 0.5581, 0.1261, 0.7582], ["O", 0.2657, 0.1916, 0.8647], ["Ta", 0.9983, 0.7145, 0.6682], ["O", 0.973, 0.6571, 0.753], ["Ta", 0.7239, 0.9864, 0.6697], ["O", 0.7913, 0.3633, 0.7524], ["O", 0.0646, 0.1718, 0.9041], ["O", 0.2576, 0.0647, 0.9208], ["Ta", 0.0797, 0.5248, 0.8753]]}, "structure_after_r2scan": {"lattice_angstrom": [[9.567, 5.524, 0.0], [-9.567, 5.524, 0.0], [0.0, 0.0, 46.303]], "sites_fractional": [["Ga", 0.9976, 0.5046, 0.6076], ["Ga", 0.1688, 0.8344, 0.6058], ["Ga", 0.0003, 0.0006, 0.6048], ["Ga", 0.1632, 0.3342, 0.6033], ["Ga", 0.3367, 0.659, 0.6075], ["Ga", 0.3328, 0.1709, 0.6056], ["Ga", 0.5019, 0.4989, 0.6036], ["Ga", 0.6691, 0.8349, 0.6048], ["Ga", 0.5024, 0.996, 0.6068], ["Ga", 0.6616, 0.328, 0.6071], ["Ga", 0.8288, 0.6646, 0.6058], ["Ga", 0.8336, 0.1672, 0.6065], ["N", 0.1708, 0.6667, 0.5937], ["N", 0.3362, 0.0018, 0.5936], ["N", 0.1658, 0.1664, 0.5906], ["N", 0.3337, 0.4958, 0.5908], ["N", 0.4983, 0.829, 0.5923], ["N", 0.5004, 0.3314, 0.5911], ["N", 0.6696, 0.6697, 0.5905], ["N", 0.8355, 0.0029, 0.5915], ["N", 0.6658, 0.1638, 0.5925], ["N", 0.8277, 0.4978, 0.5931], ["N", 0.9984, 0.8304, 0.5927], ["N", 0.9951, 0.3379, 0.5925], ["Ga", 0.1676, 0.6662, 0.5507], ["Ga", 0.3344, 0.0007, 0.5505], ["Ga", 0.167, 0.1667, 0.5492], ["Ga", 0.3337, 0.4999, 0.5493], ["Ga", 0.4994, 0.8324, 0.5502], ["Ga", 0.5003, 0.3329, 0.5496], ["Ga", 0.6676, 0.6675, 0.5491], ["Ga", 0.8337, 0.0007, 0.5497], ["Ga", 0.6666, 0.1663, 0.5504], ["Ga", 0.8321, 0.4993, 0.5505], ["Ga", 0.9993, 0.8328, 0.55], ["Ga", 0.9984, 0.3339, 0.5501], ["N", 0.0, 0.5, 0.536], ["N", 0.1667, 0.8333, 0.536], ["N", 0.0, 0.0, 0.536], ["N", 0.1667, 0.3333, 0.536], ["N", 0.3333, 0.6667, 0.536], ["N", 0.3333, 0.1667, 0.536], ["N", 0.5, 0.5, 0.536], ["N", 0.6667, 0.8333, 0.536], ["N", 0.5, 0.0, 0.536], ["N", 0.6667, 0.3333, 0.536], ["N", 0.8333, 0.6667, 0.536], ["N", 0.8333, 0.1667, 0.536], ["Ga", 0.0, 0.5, 0.4938], ["Ga", 0.1667, 0.8333, 0.4938], ["Ga", 0.0, 0.0, 0.4938], ["Ga", 0.1667, 0.3333, 0.4938], ["Ga", 0.3333, 0.6667, 0.4938], ["Ga", 0.3333, 0.1667, 0.4938], ["Ga", 0.5, 0.5, 0.4938], ["Ga", 0.6667, 0.8333, 0.4938], ["Ga", 0.5, 0.0, 0.4938], ["Ga", 0.6667, 0.3333, 0.4938], ["Ga", 0.8333, 0.6667, 0.4938], ["Ga", 0.8333, 0.1667, 0.4938], ["N", 0.1667, 0.6667, 0.48], ["N", 0.3333, 1.0, 0.48], ["N", 0.1667, 0.1667, 0.48], ["N", 0.3333, 0.5, 0.48], ["N", 0.5, 0.8333, 0.48], ["N", 0.5, 0.3333, 0.48], ["N", 0.6667, 0.6667, 0.48], ["N", 0.8333, 1.0, 0.48], ["N", 0.6667, 0.1667, 0.48], ["N", 0.8333, 0.5, 0.48], ["N", 0.0, 0.8333, 0.48], ["N", 1.0, 0.3333, 0.48], ["Ga", 0.1667, 0.6667, 0.4377], ["Ga", 0.3333, 1.0, 0.4377], ["Ga", 0.1667, 0.1667, 0.4377], ["Ga", 0.3333, 0.5, 0.4377], ["Ga", 0.5, 0.8333, 0.4377], ["Ga", 0.5, 0.3333, 0.4377], ["Ga", 0.6667, 0.6667, 0.4377], ["Ga", 0.8333, 1.0, 0.4377], ["Ga", 0.6667, 0.1667, 0.4377], ["Ga", 0.8333, 0.5, 0.4377], ["Ga", 0.0, 0.8333, 0.4377], ["Ga", 1.0, 0.3333, 0.4377], ["N", 0.0, 0.5, 0.4239], ["N", 0.1667, 0.8333, 0.4239], ["N", 0.0, 0.0, 0.4239], ["N", 0.1667, 0.3333, 0.4239], ["N", 0.3333, 0.6667, 0.4239], ["N", 0.3333, 0.1667, 0.4239], ["N", 0.5, 0.5, 0.4239], ["N", 0.6667, 0.8333, 0.4239], ["N", 0.5, 0.0, 0.4239], ["N", 0.6667, 0.3333, 0.4239], ["N", 0.8333, 0.6667, 0.4239], ["N", 0.8333, 0.1667, 0.4239], ["Ga", 0.0, 0.5, 0.3816], ["Ga", 0.1667, 0.8333, 0.3816], ["Ga", 0.0, 0.0, 0.3816], ["Ga", 0.1667, 0.3333, 0.3816], ["Ga", 0.3333, 0.6667, 0.3816], ["Ga", 0.3333, 0.1667, 0.3816], ["Ga", 0.5, 0.5, 0.3816], ["Ga", 0.6667, 0.8333, 0.3816], ["Ga", 0.5, 0.0, 0.3816], ["Ga", 0.6667, 0.3333, 0.3816], ["Ga", 0.8333, 0.6667, 0.3816], ["Ga", 0.8333, 0.1667, 0.3816], ["N", 0.1667, 0.6667, 0.3678], ["N", 0.3333, 1.0, 0.3678], ["N", 0.1667, 0.1667, 0.3678], ["N", 0.3333, 0.5, 0.3678], ["N", 0.5, 0.8333, 0.3678], ["N", 0.5, 0.3333, 0.3678], ["N", 0.6667, 0.6667, 0.3678], ["N", 0.8333, 1.0, 0.3678], ["N", 0.6667, 0.1667, 0.3678], ["N", 0.8333, 0.5, 0.3678], ["N", 0.0, 0.8333, 0.3678], ["N", 1.0, 0.3333, 0.3678], ["H", 0.3333, 1.0, 0.3457], ["H", 0.1667, 0.1667, 0.3457], ["H", 0.3333, 0.5, 0.3457], ["H", 0.5, 0.8333, 0.3457], ["H", 0.6667, 0.6667, 0.3457], ["H", 0.6667, 0.1667, 0.3457], ["H", 0.8333, 0.5, 0.3457], ["H", 0.0, 0.8333, 0.3457], ["H", 1.0, 0.3333, 0.3457], ["Ga", 0.9932, 0.4976, 0.0024], ["Ga", 0.173, 0.8321, 0.995], ["Ga", 0.0017, 0.0012, 0.0001], ["Ga", 0.1674, 0.3341, 0.0011], ["Ga", 0.3292, 0.6589, 0.0016], ["Ga", 0.3383, 0.1744, 0.9994], ["Ga", 0.505, 0.5031, 0.0023], ["Ga", 0.6672, 0.8351, 0.9992], ["Ga", 0.5016, 0.0004, 0.9998], ["Ga", 0.6654, 0.3343, 0.0005], ["Ga", 0.8342, 0.6717, 0.0015], ["Ga", 0.8338, 0.1688, 0.9986], ["N", 0.1639, 0.6665, 0.0138], ["N", 0.3336, 0.0011, 0.0114], ["N", 0.1692, 0.1672, 0.014], ["N", 0.335, 0.4968, 0.015], ["N", 0.4971, 0.8298, 0.013], ["N", 0.5037, 0.335, 0.0156], ["N", 0.669, 0.6734, 0.0149], ["N", 0.8322, 0.0017, 0.0139], ["N", 0.6674, 0.1688, 0.0135], ["N", 0.8289, 0.5018, 0.0143], ["N", 0.0092, 0.8361, 0.0127], ["N", 0.999, 0.334, 0.0144], ["Ga", 0.1662, 0.6678, 0.0559], ["Ga", 0.3324, 0.9996, 0.0547], ["Ga", 0.1672, 0.1665, 0.0559], ["Ga", 0.3334, 0.4991, 0.0566], ["Ga", 0.5002, 0.8329, 0.0557], ["Ga", 0.5004, 0.3331, 0.0567], ["Ga", 0.667, 0.6682, 0.0565], ["Ga", 0.833, 0.0003, 0.0557], ["Ga", 0.6672, 0.1672, 0.0558], ["Ga", 0.8319, 0.5, 0.0565], ["Ga", 0.0027, 0.8344, 0.0552], ["Ga", 0.9995, 0.3327, 0.0562], ["N", 0.0, 0.5, 0.0699], ["N", 0.1667, 0.8333, 0.0699], ["N", 0.0, 0.0, 0.0699], ["N", 0.1667, 0.3333, 0.0699], ["N", 0.3333, 0.6667, 0.0699], ["N", 0.3333, 0.1667, 0.0699], ["N", 0.5, 0.5, 0.0699], ["N", 0.6667, 0.8333, 0.0699], ["N", 0.5, 0.0, 0.0699], ["N", 0.6667, 0.3333, 0.0699], ["N", 0.8333, 0.6667, 0.0699], ["N", 0.8333, 0.1667, 0.0699], ["Ga", 0.0, 0.5, 0.1122], ["Ga", 0.1667, 0.8333, 0.1122], ["Ga", 0.0, 0.0, 0.1122], ["Ga", 0.1667, 0.3333, 0.1122], ["Ga", 0.3333, 0.6667, 0.1122], ["Ga", 0.3333, 0.1667, 0.1122], ["Ga", 0.5, 0.5, 0.1122], ["Ga", 0.6667, 0.8333, 0.1122], ["Ga", 0.5, 0.0, 0.1122], ["Ga", 0.6667, 0.3333, 0.1122], ["Ga", 0.8333, 0.6667, 0.1122], ["Ga", 0.8333, 0.1667, 0.1122], ["N", 0.1667, 0.6667, 0.126], ["N", 0.3333, 1.0, 0.126], ["N", 0.1667, 0.1667, 0.126], ["N", 0.3333, 0.5, 0.126], ["N", 0.5, 0.8333, 0.126], ["N", 0.5, 0.3333, 0.126], ["N", 0.6667, 0.6667, 0.126], ["N", 0.8333, 1.0, 0.126], ["N", 0.6667, 0.1667, 0.126], ["N", 0.8333, 0.5, 0.126], ["N", 0.0, 0.8333, 0.126], ["N", 1.0, 0.3333, 0.126], ["Ga", 0.1667, 0.6667, 0.1683], ["Ga", 0.3333, 1.0, 0.1683], ["Ga", 0.1667, 0.1667, 0.1683], ["Ga", 0.3333, 0.5, 0.1683], ["Ga", 0.5, 0.8333, 0.1683], ["Ga", 0.5, 0.3333, 0.1683], ["Ga", 0.6667, 0.6667, 0.1683], ["Ga", 0.8333, 1.0, 0.1683], ["Ga", 0.6667, 0.1667, 0.1683], ["Ga", 0.8333, 0.5, 0.1683], ["Ga", 0.0, 0.8333, 0.1683], ["Ga", 1.0, 0.3333, 0.1683], ["N", 0.0, 0.5, 0.1821], ["N", 0.1667, 0.8333, 0.1821], ["N", 0.0, 0.0, 0.1821], ["N", 0.1667, 0.3333, 0.1821], ["N", 0.3333, 0.6667, 0.1821], ["N", 0.3333, 0.1667, 0.1821], ["N", 0.5, 0.5, 0.1821], ["N", 0.6667, 0.8333, 0.1821], ["N", 0.5, 0.0, 0.1821], ["N", 0.6667, 0.3333, 0.1821], ["N", 0.8333, 0.6667, 0.1821], ["N", 0.8333, 0.1667, 0.1821], ["Ga", 0.0, 0.5, 0.2244], ["Ga", 0.1667, 0.8333, 0.2244], ["Ga", 0.0, 0.0, 0.2244], ["Ga", 0.1667, 0.3333, 0.2244], ["Ga", 0.3333, 0.6667, 0.2244], ["Ga", 0.3333, 0.1667, 0.2244], ["Ga", 0.5, 0.5, 0.2244], ["Ga", 0.6667, 0.8333, 0.2244], ["Ga", 0.5, 0.0, 0.2244], ["Ga", 0.6667, 0.3333, 0.2244], ["Ga", 0.8333, 0.6667, 0.2244], ["Ga", 0.8333, 0.1667, 0.2244], ["N", 0.1667, 0.6667, 0.2382], ["N", 0.3333, 1.0, 0.2382], ["N", 0.1667, 0.1667, 0.2382], ["N", 0.3333, 0.5, 0.2382], ["N", 0.5, 0.8333, 0.2382], ["N", 0.5, 0.3333, 0.2382], ["N", 0.6667, 0.6667, 0.2382], ["N", 0.8333, 1.0, 0.2382], ["N", 0.6667, 0.1667, 0.2382], ["N", 0.8333, 0.5, 0.2382], ["N", 0.0, 0.8333, 0.2382], ["N", 1.0, 0.3333, 0.2382], ["H", 0.3333, 1.0, 0.2602], ["H", 0.1667, 0.1667, 0.2602], ["H", 0.3333, 0.5, 0.2602], ["H", 0.5, 0.8333, 0.2602], ["H", 0.6667, 0.6667, 0.2602], ["H", 0.6667, 0.1667, 0.2602], ["H", 0.8333, 0.5, 0.2602], ["H", 0.0, 0.8333, 0.2602], ["H", 1.0, 0.3333, 0.2602], ["N", 0.2005, 0.7972, 0.9529], ["O", 0.3852, 0.6235, 0.726], ["O", 0.3554, 0.7638, 0.6835], ["N", 0.2193, 0.879, 0.8793], ["O", 0.7563, 0.4317, 0.9041], ["Ta", 0.4167, 0.6065, 0.8353], ["O", 0.029, 0.3407, 0.797], ["N", 0.5349, 0.3079, 0.794], ["O", 0.1486, 0.1469, 0.7024], ["O", 0.5262, 0.9957, 0.9607], ["Ta", 0.385, 0.6029, 0.6846], ["O", 0.8184, 0.1404, 0.6462], ["Ta", 0.976, 0.9717, 0.7267], ["O", 0.0195, 0.151, 0.7446], ["O", 0.1302, 0.3038, 0.9624], ["O", 0.982, 0.5552, 0.6451], ["N", 0.7754, 0.693, 0.9034], ["O", 0.0142, 0.4101, 0.9158], ["Ta", 0.6313, 0.5018, 0.8839], ["N", 0.1424, 0.4561, 0.7457], ["N", 0.8616, 0.4527, 0.8034], ["O", 0.0244, 0.9392, 0.8639], ["O", 0.0278, 0.0257, 0.6442], ["O", 0.3655, 0.7558, 0.8364], ["N", 0.3715, 0.5603, 0.7936], ["Ta", 0.123, 0.7875, 0.7325], ["O", 0.0043, 0.833, 0.7012], ["Ta", 0.1602, 0.1882, 0.6621], ["O", 0.5382, 0.5054, 0.964], ["O", 0.9591, 0.4918, 0.962], ["Ta", 0.1424, 0.6054, 0.9421], ["O", 0.3976, 0.0324, 0.688], ["Ta", 0.7078, 0.7829, 0.7844], ["O", 0.5217, 0.9719, 0.6463], ["N", 0.3146, 0.827, 0.7442], ["O", 0.11, 0.9422, 0.7481], ["O", 0.604, 0.5908, 0.7671], ["O", 0.8361, 0.711, 0.9631], ["Ta", 0.6924, 0.2763, 0.785], ["O", 0.9825, 0.1271, 0.8387], ["O", 0.2518, 0.6733, 0.9075], ["O", 0.1689, 0.631, 0.7876], ["O", 0.6321, 0.2918, 0.6461], ["N", 0.9806, 0.0092, 0.96], ["Si", 0.6619, 0.666, 0.657], ["O", 0.0788, 0.6399, 0.8485], ["O", 0.4029, 0.4043, 0.8242], ["O", 0.8216, 0.6816, 0.6516], ["O", 0.512, 0.3945, 0.9145], ["O", 0.0945, 0.669, 0.6986], ["Ta", 0.1828, 0.0582, 0.8939], ["O", 0.6058, 0.7427, 0.8196], ["O", 0.8723, 0.995, 0.6938], ["Ta", 0.8327, 0.8319, 0.9366], ["Ta", 0.9198, 0.6354, 0.8193], ["Ta", 0.4181, 0.2296, 0.8318], ["O", 0.5712, 0.3468, 0.8564], ["O", 0.6786, 0.8507, 0.9579], ["Ta", 0.9979, 0.1639, 0.9399], ["O", 0.1319, 0.3167, 0.6422], ["O", 0.7102, 0.1779, 0.9107], ["O", 0.504, 0.337, 0.6993], ["Si", 0.4556, 0.9285, 0.6787], ["O", 0.658, 0.3441, 0.9579], ["N", 0.5539, 0.8227, 0.7659], ["N", 0.9398, 0.3544, 0.8595], ["N", 0.3273, 0.2023, 0.6463], ["O", 0.8191, 0.9946, 0.9161], ["O", 0.8865, 0.9392, 0.7986], ["O", 0.3881, 0.0396, 0.8313], ["O", 0.5765, 0.6474, 0.6873], ["Ta", 0.0454, 0.9992, 0.8228], ["O", 0.1539, 0.8404, 0.6459], ["Ta", 0.1798, 0.315, 0.7306], ["O", 0.8235, 0.6132, 0.8553], ["O", 0.7257, 0.1661, 0.8121], ["Ta", 0.519, 0.939, 0.7421], ["Ta", 0.815, 0.3493, 0.93], ["O", 0.0205, 0.887, 0.9162], ["Ta", 0.913, 0.2418, 0.8275], ["N", 0.0908, 0.8368, 0.8181], ["Si", 0.5157, 0.3647, 0.949], ["Ta", 0.456, 0.4346, 0.7828], ["Ta", 0.3208, 0.8854, 0.9161], ["Ta", 0.4797, 0.2218, 0.6714], ["O", 0.2516, 0.4036, 0.6922], ["O", 0.5597, 0.5213, 0.6409], ["O", 0.0094, 0.6268, 0.9034], ["Ta", 0.0037, 0.4696, 0.771], ["O", 0.5264, 0.5739, 0.8663], ["O", 0.5012, 0.9206, 0.9076], ["N", 0.5987, 0.9695, 0.7007], ["O", 0.8073, 0.6823, 0.7994], ["O", 0.2697, 0.5897, 0.9647], ["O", 0.8153, 0.8544, 0.7463], ["Ta", 0.2533, 0.8457, 0.8396], ["Ta", 0.3204, 0.6477, 0.7631], ["O", 0.3259, 0.3315, 0.7533], ["O", 0.3542, 0.6071, 0.6445], ["Ta", 0.6651, 0.0134, 0.934], ["O", 0.2196, 0.1362, 0.811], ["N", 0.8273, 0.1786, 0.9571], ["Ta", 0.957, 0.7441, 0.886], ["N", 0.6847, 0.824, 0.6455], ["O", 0.2429, 0.5076, 0.8591], ["O", 0.3806, 0.2284, 0.9615], ["O", 0.5816, 0.1089, 0.761], ["O", 0.2958, 0.1807, 0.866], ["Ta", 0.0108, 0.7077, 0.6675], ["O", 0.9961, 0.6401, 0.7536], ["Ta", 0.7357, 0.9858, 0.67], ["O", 0.8226, 0.3428, 0.7532], ["O", 0.1126, 0.1707, 0.9075], ["O", 0.3182, 0.0567, 0.9195], ["Ta", 0.0884, 0.5106, 0.8759]]}, "definitions": "The barrier for holes is the channel's valence edge less the insulator's, and that for electrons is the insulator's conduction edge less the channel's. By our own rule, the glass's valence edge passes over one filled level for every 20 anions, which in oxides usually puts it 0.2 to 0.7 eV under the highest, and with nitrogen can put it further. Its conduction edge passes over up to as many empty levels that are spread over fewer than ten atoms.", "run_times": ["r²SCAN and HSE06 on the channel's crystal (4 atoms): 11 s on 16 vCPUs (Intel Xeon).", "melt, quench and vibrations of the glass with PET-MAD, 6 runs (100 atoms): 990 to 1,736 s each on 4 vCPUs (AMD EPYC, Intel Xeon).", "r²SCAN relaxation of the glass in the DFT code, 6 runs (100 atoms): 246 to 789 s each on 16 vCPUs (Intel Xeon).", "levels of the glass in the DFT code, once with HSE06 and twice with dielectric-dependent PBE0, 6 runs (100 atoms): 361 to 984 s each on 16 vCPUs (Intel Xeon).", "melt and quench of the insulator on the channel with PET-MAD, 10 runs (283 atoms): 893 to 1,478 s each on 16 vCPUs (AMD EPYC, Intel Xeon).", "r²SCAN relaxation of the stack in the DFT code, 10 runs (373 atoms): 427 to 1,465 s each on 16 vCPUs (Intel Xeon)."]}